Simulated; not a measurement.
{"formula": "MgAuIn", "space_group": "P-62m", "property": "Mössbauer parameters", "of": {"nucleus": "197Au"}, "method": {"name": "r²SCAN", "program": "dft", "known_error": "Those of linear gold(I) were 11 to 38% too small, and those of square-planar gold(III) up to 1.9 mm/s off, most of all where the measured one is near zero."}, "notes": ["Spin–orbit coupling is left out, which can move the gradients at and beside Au and In. In our tests it moved some heavy elements' by next to nothing, and Bi's in Bi₂Se₃ by over half.", "The line was fitted to shifts from −1.47 to +2.45 mm/s, so one outside that range may be further off."], "values": {"sites": {"Au1": {"isomer_shift_mm_per_s": null, "quadrupole_splitting_mm_per_s": 1.54, "Vzz_1e21_V_per_m2": 14.5, "asymmetry": 0, "Vzz_axis": "along c"}, "Au2": {"isomer_shift_mm_per_s": null, "quadrupole_splitting_mm_per_s": 2.53, "Vzz_1e21_V_per_m2": 23.9, "asymmetry": 0, "Vzz_axis": "along c"}}}, "structure": {"cell": {"a": 7.722, "c": 3.522}, "sites": [["Mg", "3f", 0.3836, 0, 0], ["Au", "1a", 0, 0, 0], ["Au", "2d", "1/3", "2/3", 0.5], ["In", "3g", 0.7163, 0, 0.5]], "relaxed_in": "r²SCAN", "starting_structure": "a calculated one from the Open Quantum Materials Database"}, "ground_state": {"method": "r²SCAN", "program": "dft", "energy_above_hull_meV_per_atom": 48, "magnetic_order": "none"}, "notes_on_the_results": {"notes": ["The parameters are for atoms at rest. Velocities are for the γ ray of 77.3 keV. The splitting has the sign of eQVzz, for the ground level's tabulated quadrupole moment Q of +547 mb (Stone, IAEA, INDC(NDS)-0833, 2021). A site's number counts its element's sites in the structure's order.", "At Au1 the isomer shift comes out as +4.21 mm/s.", "At Au2 the isomer shift comes out as +4.08 mm/s.", "By Löwdin's projections in the DFT code, Au1's d orbitals hold 9.65 electrons, and dxy + dx²−y² − (dxz + dyz)/2 − dz² is +0.02, with z along the axis of Vzz; Au2's d orbitals hold 9.74 electrons, and dxy + dx²−y² − (dxz + dyz)/2 − dz² is −0.06, with z along the axis of Vzz. These counts move charge from anions to cations, so they compare only between sites with like neighbours, and to about 0.03 electron. A positive imbalance makes Vzz more positive, but uneven p orbitals, which aren't counted, often outweigh it.", "The isomer shift is against a source in Pt, from the density at the nucleus by a straight line that is fitted to the measured shifts of 12 sites. It misses those by nearly a fifth of their range, so the shift isn't given as a value.", "The remaining notes are on the crystal's structure and ground state.", "The crystal lies 48 meV per atom above another structure of this formula, one from Alexandria in space group F-43m."]}, "run_times": {"this_property": ["r²SCAN single point with electric field gradients (9 atoms, 2,783 k-points): 73 s on 4 vCPUs (Intel Xeon).", "r²SCAN single point with electric field gradients on a coarser k-mesh as a check (9 atoms, 1,458 k-points): 60 s on 4 vCPUs (Intel Xeon).", "r²SCAN single point (9 atoms, 686 k-points): 40 s on 4 vCPUs (AMD EPYC).", "Together these used 12 vCPU-minutes."]}}